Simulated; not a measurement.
{"formula": "HfNi2Sn2", "space_group": "P4/nmm", "property": "relaxed structure and formation energy", "method": {"name": "r²SCAN", "program": "dft", "known_error": "On alloys and other crystals with few anions or none in our tests, it missed measured formation enthalpies by 0.05 eV per atom and volumes by 1.5% on average. Its competing phases and elements may have used any of our builds. Put on one zero, their energies agreed within 0.13 meV per atom in nine of ten, but about one magnetic run in fifty ended in another state."}, "notes": ["The values with spin–orbit coupling rest on a further run, with no atom moved. All the others leave it out.", "The hull is built from a list of measured and predicted phases of these elements, in the same method. Most of those were relaxed by a learned potential and then loosely by DFT, which in a few left the potential's cell as it was.", "In our tests the cohesive energies of 22 transition metals missed by 0.4 eV per atom on average, and a compound carries its elements' errors in proportion.", "The states at the Fermi level are averaged over about 0.1 eV.", "A label such as Ni1 counts that element's sites, in the structure's order.", "The formation energy is relative to hcp Hf, ferromagnetic fcc Ni and grey Sn.", "Our list of phases has no other structure of this formula, so none was compared.", "r²SCAN puts grey tin, the reference for Sn, about 0.1 eV per atom too far below white tin, the metal (against the real difference in Mehl et al., arXiv:2010.07168). So a metal's formation energy can be about 0.1 eV too high for each Sn atom, as our fit to measured intermetallics also finds, with a wide scatter. That changes its energy above the hull only where elemental Sn is a competing phase."], "structure": {"origin_choice": 2, "cell": {"a": 4.135, "c": 10.532}, "sites": [["Hf", "2c", 0.25, 0.25, 0.2018], ["Ni", "2a", 0.75, 0.25, 0], ["Ni", "2c", 0.25, 0.25, 0.6393], ["Sn", "2b", 0.75, 0.25, 0.5], ["Sn", "2c", 0.25, 0.25, 0.8664]], "relaxed_in": "r²SCAN", "before_relaxation": {"source": "a guess, made by putting other elements into a known structure and scaling its cell", "space_group": "P4/nmm", "origin_choice": 2, "cell": {"a": 4.243, "c": 9.641}, "sites": [["Hf", "2c", 0.25, 0.25, 0.2328], ["Ni", "2a", 0.75, 0.25, 0], ["Ni", "2c", 0.25, 0.25, 0.6267], ["Sn", "2b", 0.75, 0.25, 0.5], ["Sn", "2c", 0.25, 0.25, 0.8745]]}}, "values": {"formation_energy_eV_per_atom": -0.137, "energy_above_hull_meV_per_atom": 355, "cohesive_energy_eV_per_atom": 4.57, "band_gap_eV": 0.0, "states_at_fermi_level_per_eV_per_atom": 0.35, "unenhanced_sommerfeld_coefficient_mJ_per_K2_per_mol_of_atoms": 0.83, "density_g_per_cm3": 9.84, "volume_Å3_per_atom": 18.0, "magnetic_order": "none", "formation_energy_with_spin_orbit_eV_per_atom": -0.134, "band_gap_with_spin_orbit_eV": 0.0, "states_at_fermi_level_with_spin_orbit_per_eV_per_atom": 0.35, "dimensions_of_bonding": 3, "is_polar": false, "nearest_neighbours_Å": {"Ni–Sn": 2.39, "Hf–Ni": 2.96}, "neighbours": {"Hf": "8 Ni (4 at 2.96 and 4 at 3.37 Å) and 9 Sn (4 at 3.01, 1 at 3.53 and 4 at 3.76 Å)", "Ni1": "4 Sn at 2.50 Å, 4 Ni at 2.92 Å and 4 Hf at 2.96 Å [distorted cuboctahedron]", "Ni2": "5 Sn (1 at 2.39 and 4 at 2.53 Å) and 4 Hf at 3.37 Å", "Sn1": "4 Ni at 2.53 Å, 4 Sn at 2.92 Å and 4 Hf at 3.76 Å", "Sn2": "5 Ni (1 at 2.39 and 4 at 2.50 Å) and 4 Hf at 3.01 Å"}, "lowest_mixture_of_other_formulas": [{"formula": "HfNiSn", "space_group": "F-43m", "share_of_atoms": 0.6, "formation_energy_eV_per_atom": -0.681, "structure_is_from": "the Materials Project"}, {"formula": "NiSn", "space_group": "P6_3/mmc", "share_of_atoms": 0.4, "formation_energy_eV_per_atom": -0.21}], "energy_above_that_mixture_meV_per_atom": 355}, "notes_on_the_results": {"notes": ["DFT reaches this structure both by itself and after a learned potential has taken the relaxation's first steps. No distortion of lower symmetry was looked for, except any that an order of spins or orbitals brings, so the crystal may be unstable against one.", "No lower state came from starting with parallel or opposed spins."]}, "run_times": {"relaxation_and_ground_state": ["The learned potential PET-OMat, first guess at the structure, which DFT may not use (10 atoms): 11 s on 4 vCPUs (AMD EPYC).", "r²SCAN single point, 10 runs (10 atoms): from 8 s (64 k-points, spin-polarised) to 26 s (196 k-points, spin-polarised, light settings) on 4 vCPUs (AMD EPYC), summing to 2.6 min.", "r²SCAN single point, 3 runs (20 atoms, spin-polarised, light settings): from 12 s (98 k-points) to 23 s (108 k-points) on 16 vCPUs (AMD EPYC), summing to 55 s.", "r²SCAN relaxation, 3 runs (10 atoms): from 11 s (100 k-points, 2 steps) to 26 s (200 k-points, 5 steps) on 4 vCPUs (AMD EPYC), summing to 55 s.", "r²SCAN single point with band energies (10 atoms, 256 k-points, bands at 126 k-points): 9 s on 16 vCPUs (AMD EPYC).", "r²SCAN single point with density of states (10 atoms, 147 k-points, 1,176-point k-mesh for the density of states): 16 s on 4 vCPUs (AMD EPYC).", "r²SCAN+SOC single point with density of states (10 atoms, 147 k-points, 1,176-point k-mesh for the density of states): 30 s on 16 vCPUs (AMD EPYC).", "Together these used 41 vCPU-minutes."]}}